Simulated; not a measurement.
{"material": "amorphous Hf₅₄Zr₄₆ oxide", "family": "optical oxide films and glasses", "design": {"base": "Zr", "second": "Hf", "second_percent": 54, "third": null, "third_percent": 0, "fourth": null, "fourth_percent": 0}, "nominal_atomic_percent": {"Hf": 18.0, "O": 66.67, "Zr": 15.33}, "method": "One cell of this glass, which learned potentials quenched from the melt and DFT then relaxed. One cell's values scatter about the glass's. Springs kept the hot anions from pairing. So fast a quench leaves more disorder than a real glass has, and the composition may really crystallise or unmix. VASP then calculated the cells in r²SCAN+rVV10 at one k-point, without spin. A cell counts as relaxed if no force is over 0.15 eV/Å. A learned potential proposes how the ions follow a strain or a field, and directions in which it slides are pinned. That can leave one cell's modulus a fifth too high. The moduli are Voigt's averages, an upper bound. Neighbours are counted within 1.32 times the cation's usual distance to its three nearest anions, and their means are over the cations. The mean bond length averages each kind of bond's median. The formation energy is from the elements' crystals and molecules, whose runs had their own cutoff and k-meshes, with no correction. The electrons' responses are plain r²SCAN's. The spectrum is of independent electrons on a finer mesh, with the empty bands raised by HSE06's shift. Tauc's line is fitted where α is 30,000 to 200,000 per cm, and no gap is given where it ends well below the cells' lowest transitions. The index is at 633 nm, from ε∞ in a finite field, with that spectrum's dispersion.", "check_against_measurements": {"summary": "Against measurements on dense films and bulk glasses of oxides and oxynitrides, this method's mean error, and its root-mean-square error in a change, were: density 1% low and 5% (45 cases); Young's modulus 18% low and 21% (29 cases); index 1% high and 3% (34 cases); dielectric constant κ 3% low and 37% (76 cases); Tauc gap 13% low and 23% (31 cases, and 1 with no value). Over amorphous materials of all sorts, they were 1% high and 2% for 50 bond lengths, and 1% high and 13% for 53 coordination numbers. No formation energy or thermal conductivity was compared.", "properties": {"density": {"bar": "met", "least_change_taken_as_resolved": "12%"}, "Young's modulus": {"bar": "missed, with an error in a change of 21% (23% among films), against a bar of 11% and 64% for predicting no change", "least_change_taken_as_resolved": "26%"}, "refractive index": {"bar": "missed, with an error in a change of 4.1% among films, against a bar of 3.5% and 19% for predicting no change", "least_change_taken_as_resolved": "7%"}, "dielectric constant κ": {"bar": "missed, with an error in a change of 37% (45% among films), against a bar of 15% and 90% for predicting no change", "least_change_taken_as_resolved": "57%"}, "Tauc gap": {"bar": "missed, with an error in a change of 23%, against a bar of 9% and 39% for predicting no change", "least_change_taken_as_resolved": "26%"}, "mean bond length": {"bar": "missed, with an error in a change of 2.7% among films, against a bar of 2% and 22% for predicting no change", "least_change_taken_as_resolved": "4%"}, "mean coordination number": {"bar": "missed, with an error in a change of 13% (15% among films), against a bar of 10% and 69% for predicting no change", "least_change_taken_as_resolved": "17%"}}}, "known_limit": "In the comparison with measurements, five of nine films with much La or Zr had a calculated κ of 1.6 to 1.8 times the measured one, though two of LaLuO₃ had a third too little. So a rise in κ that comes from adding either may not be real.", "atoms_in_the_cell": {"Hf": 18, "O": 66, "Zr": 15}, "density_g_per_cm3": 7.482, "youngs_modulus_gpa": 145.416, "mean_coordination": 6.364, "mean_bond_length_angstrom": 2.103, "formation_energy_ev_per_atom": -3.691, "bulk_modulus_gpa": 140.577, "shear_modulus_gpa": 54.767, "failures": [], "structure_from_the_learned_potential": {"cubic_cell_side_angstrom": 10.808, "positions_angstrom": {"Hf": [[5.295, 0.972, 0.471], [5.6, 2.205, 6.707], [10.18, 10.246, 3.748], [0.46, 3.331, 2.873], [0.947, 10.177, 6.631], [10.759, 7.088, 8.658], [6.282, 3.734, 9.95], [7.295, 5.201, 7.042], [3.271, 6.142, 9.244], [10.359, 5.337, 5.928], [2.575, 6.7, 5.927], [8.714, 1.319, 1.314], [7.062, 9.075, 9.786], [4.878, 5.405, 4.179], [1.361, 0.903, 0.767], [9.947, 10.214, 9.601], [8.273, 4.673, 2.489], [8.44, 6.246, 10.609]], "O": [[7.232, 9.219, 5.395], [2.404, 8.799, 6.013], [0.99, 5.219, 2.455], [7.651, 2.744, 2.783], [7.072, 2.007, 0.232], [10.673, 1.054, 2.396], [1.122, 6.035, 7.356], [7.794, 1.774, 7.227], [6.188, 3.753, 7.926], [3.456, 8.824, 1.732], [5.052, 1.963, 9.533], [1.738, 2.892, 1.319], [3.052, 9.839, 8.508], [8.22, 10.01, 8.373], [5.87, 8.715, 8.223], [3.256, 0.353, 10.74], [8.373, 10.367, 0.156], [3.381, 4.846, 5.674], [10.311, 5.624, 10.015], [0.237, 9.003, 8.186], [5.578, 9.808, 0.131], [4.897, 0.395, 7.324], [9.145, 6.111, 4.362], [9.724, 3.326, 9.043], [4.417, 6.013, 1.972], [10.268, 1.203, 10.691], [3.753, 2.881, 7.567], [9.215, 8.457, 3.43], [3.821, 7.101, 4.367], [4.359, 2.675, 1.206], [9.669, 3.785, 3.963], [6.738, 5.755, 3.262], [6.427, 6.459, 5.769], [1.621, 2.072, 9.699], [8.263, 0.14, 2.99], [9.273, 6.271, 1.687], [0.513, 3.57, 6.451], [9.949, 9.641, 5.736], [0.827, 6.516, 4.838], [9.489, 1.264, 5.312], [1.228, 10.595, 4.634], [5.315, 0.739, 2.546], [6.88, 7.496, 0.251], [4.196, 2.047, 5.124], [3.787, 7.032, 7.527], [0.866, 8.726, 2.938], [9.262, 6.356, 7.245], [1.827, 2.571, 4.111], [6.332, 8.456, 2.973], [0.909, 9.841, 10.795], [6.729, 0.978, 5.216], [1.75, 7.422, 9.693], [10.307, 0.542, 7.867], [6.333, 3.759, 5.363], [4.172, 7.49, 10.353], [2.077, 4.818, 10.336], [7.377, 4.673, 0.671], [9.813, 3.409, 1.268], [3.821, 4.02, 3.202], [7.346, 5.494, 9.066], [1.978, 1.099, 6.971], [9.148, 8.041, 9.777], [4.618, 4.806, 10.243], [2.564, 0.409, 2.506], [8.753, 3.997, 6.298], [4.467, 9.87, 4.746]], "Zr": [[7.596, 7.468, 4.314], [8.02, 2.581, 4.752], [9.809, 2.418, 7.366], [4.433, 9.277, 7.028], [2.814, 9.07, 10.463], [6.293, 10.349, 3.819], [2.704, 9.487, 3.673], [10.706, 6.953, 3.049], [8.285, 10.64, 6.491], [3.374, 4.42, 1.14], [0.297, 3.669, 10.409], [5.181, 7.737, 1.413], [3.704, 1.984, 3.191], [3.226, 1.225, 8.715], [2.464, 2.945, 6.016]]}}, "structure_relaxed_by_dft": {"cubic_cell_side_angstrom": 10.775, "positions_angstrom": {"Hf": [[5.27, 0.973, 0.468], [5.589, 2.192, 6.71], [10.171, 10.213, 3.751], [0.443, 3.284, 2.878], [0.957, 10.155, 6.629], [10.712, 7.063, 8.623], [6.261, 3.726, 9.921], [7.261, 5.2, 7.017], [3.272, 6.107, 9.21], [10.313, 5.319, 5.89], [2.549, 6.687, 5.897], [8.688, 1.328, 1.319], [7.049, 9.051, 9.768], [4.86, 5.416, 4.16], [1.376, 0.893, 0.771], [9.931, 10.191, 9.588], [8.245, 4.657, 2.48], [8.408, 6.223, 10.571]], "O": [[7.214, 9.178, 5.39], [2.392, 8.767, 5.972], [1.002, 5.171, 2.407], [7.622, 2.731, 2.779], [7.05, 1.998, 0.234], [10.645, 1.071, 2.412], [1.089, 6.029, 7.298], [7.769, 1.769, 7.223], [6.171, 3.75, 7.902], [3.435, 8.79, 1.717], [5.049, 1.958, 9.49], [1.699, 2.875, 1.301], [3.008, 9.808, 8.448], [8.208, 9.991, 8.372], [5.876, 8.691, 8.185], [3.252, 0.346, 10.695], [8.35, 10.342, 0.175], [3.383, 4.852, 5.648], [10.275, 5.599, 9.972], [0.241, 8.978, 8.174], [5.55, 9.771, 0.131], [4.873, 0.39, 7.309], [9.116, 6.078, 4.311], [9.67, 3.3, 9.032], [4.375, 5.998, 1.979], [10.25, 1.213, 10.679], [3.747, 2.897, 7.554], [9.196, 8.432, 3.415], [3.786, 7.122, 4.334], [4.301, 2.643, 1.195], [9.635, 3.77, 3.975], [6.707, 5.756, 3.224], [6.368, 6.436, 5.723], [1.615, 2.064, 9.656], [8.246, 0.148, 3.006], [9.248, 6.248, 1.67], [0.513, 3.57, 6.429], [9.93, 9.596, 5.734], [0.827, 6.467, 4.782], [9.468, 1.252, 5.32], [1.238, 10.572, 4.633], [5.323, 0.734, 2.532], [6.855, 7.468, 0.252], [4.2, 2.041, 5.131], [3.772, 7.021, 7.496], [0.864, 8.716, 2.919], [9.203, 6.357, 7.198], [1.839, 2.563, 4.094], [6.319, 8.441, 2.958], [0.904, 9.802, 10.771], [6.712, 0.962, 5.228], [1.745, 7.382, 9.65], [10.291, 0.539, 7.856], [6.33, 3.751, 5.344], [4.167, 7.464, 10.313], [2.063, 4.796, 10.288], [7.349, 4.654, 0.669], [9.754, 3.397, 1.285], [3.851, 3.987, 3.2], [7.316, 5.482, 9.037], [1.964, 1.124, 6.944], [9.117, 8.017, 9.75], [4.598, 4.789, 10.232], [2.566, 0.399, 2.489], [8.722, 3.987, 6.295], [4.461, 9.857, 4.738]], "Zr": [[7.573, 7.443, 4.292], [7.991, 2.563, 4.745], [9.788, 2.413, 7.346], [4.428, 9.234, 6.984], [2.806, 9.033, 10.409], [6.295, 10.323, 3.807], [2.709, 9.429, 3.671], [10.687, 6.931, 3.005], [8.262, 10.592, 6.493], [3.335, 4.412, 1.158], [0.291, 3.659, 10.391], [5.164, 7.71, 1.408], [3.711, 1.96, 3.196], [3.216, 1.224, 8.681], [2.465, 2.954, 6.001]]}}, "run_times": ["melt and quench on the learned potential PET-MAD-S 1.6, 6 runs (99 to 102 atoms): 3,356 to 9,513 s each on 4 vCPUs (AMD EPYC, Intel Xeon).", "r²SCAN+rVV10 relaxation in VASP, 6 runs (99 to 102 atoms): 248 to 521 s each on 16 vCPUs (AMD EPYC, Intel Xeon).", "r²SCAN response to a field in VASP, 4 runs (99 to 102 atoms): 916 to 1,454 s each on 16 vCPUs (Intel Xeon).", "r²SCAN+rVV10 force constants in VASP, 4 runs (99 to 102 atoms): 518 to 755 s each on 16 vCPUs (AMD EPYC, Intel Xeon).", "r²SCAN+rVV10 elastic constants in VASP, 6 runs (99 to 102 atoms): 840 to 8,031 s each on 16 vCPUs (AMD EPYC, Intel Xeon).", "HSE06 levels in VASP, 4 runs (99 to 102 atoms): 173 to 341 s each on 16 vCPUs (AMD EPYC, Intel Xeon).", "r²SCAN optical spectrum in VASP, 4 runs (99 to 102 atoms): 589 to 1,135 s each on 16 vCPUs (AMD EPYC, Intel Xeon)."]}